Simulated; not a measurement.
{"formula": "Eu2NiRhIn4", "space_group": "Amm2", "property": "Mössbauer parameters", "of": {"nucleus": "151Eu"}, "method": {"name": "r²SCAN", "program": "dft", "known_error": "In our tests its isomer shifts missed 26 measured ones by 1.3 mm/s on average, of a range of 14."}, "notes": ["The parameters are for atoms at rest. Velocities are for the γ ray of 21.54 keV. The coupling is eQVzz, for the ground level's tabulated quadrupole moment Q of +903 mb (Stone, IAEA, INDC(NDS)-0833, 2021). A site's number counts its element's sites in the structure's order.", "The isomer shift is against EuF₃, from the density at the nucleus by a straight line that is fitted to the measured shifts of 26 sites. It spreads the shifts of Eu(II) about half as widely again as they are measured. For Eu(III) it has held only in oxides and a fluoride. Beside Cl and Br, r²SCAN left that ion partly divalent, and its shift 4 mm/s too low. We haven't compared this nucleus's calculated couplings with measured ones.", "Spin–orbit coupling is left out, which can move the gradients at and beside Eu and In. In our tests it moved some heavy elements' by next to nothing, and Bi's in Bi₂Se₃ by over half.", "The gradients are those of the magnetic state, whose order, uneven filling of the orbitals or slight distortion can give a site a gradient or an asymmetry that the structure's symmetry forbids.", "In a metal, Eu that is really trivalent or of intermediate valence can come out too nearly divalent, with a shift that is several mm/s too low.", "Where the asymmetry is near 1, the signs and Vzz's axis say little.", "The remaining notes are on the crystal's structure and ground state.", "r²SCAN puts Eu's filled 4f levels too high, which narrows the gap of a compound of divalent Eu or closes it, and its volume can be 5% too small.", "r²SCAN can choose the wrong magnetic order in a metal."], "structure": {"cell": {"a": 7.792, "b": 4.408, "c": 10.466}, "sites": [["Eu", "2a", 0, 0, 0], ["Eu", "2b", 0.5, 0, 0.1207], ["Ni", "2a", 0, 0, 0.2774], ["Rh", "2b", 0.5, 0, 0.8445], ["In", "4c", 0.192, 0, 0.7112], ["In", "4c", 0.2978, 0, 0.4068]], "relaxed_in": "r²SCAN", "starting_structure": "a calculated one from the Open Quantum Materials Database"}, "values": {"sites": {"Eu1": {"isomer_shift_mm_per_s": -8.0, "quadrupole_coupling_mm_per_s": 11.11, "Vzz_1e21_V_per_m2": 8.84, "asymmetry": 0.41, "Vzz_axis": "along a"}, "Eu2": {"isomer_shift_mm_per_s": -7.7, "quadrupole_coupling_mm_per_s": 10.9, "Vzz_1e21_V_per_m2": 8.68, "asymmetry": 0.82, "Vzz_axis": "along a"}}, "mean_isomer_shift_mm_per_s": -7.8}, "ground_state": {"method": "r²SCAN", "program": "dft", "energy_above_hull_meV_per_atom": 13, "magnetic_order": "ferromagnetic"}, "notes_on_the_results": {"notes": ["No hyperfine field is given, since in our tests at Eu and Gd its contact part was 3 to 8 times the whole measured field."]}, "run_times": {"this_property": ["r²SCAN single point with electric field gradients, 2 runs (8 atoms, spin-polarised): 5.6 min (1,024 k-points) and 7.0 min (2,240 k-points) on 16 vCPUs (Intel Xeon)."]}}